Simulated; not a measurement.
{"formula": "Ti3Fe", "space_group": "Cmcm", "property": "magnetocrystalline anisotropy and orbital moments", "method": {"name": "r²SCAN with spin–orbit coupling, in the projected form, by second variation, summed by tetrahedra", "program": "dft", "known_error": "On 20 ferromagnetic metals in our tests, given their measured structures and orders, it had the measured easy direction for 16 and the anisotropy constant within a factor of two for 10, but another order can reverse its sign. r²SCAN has no unique form for spins that can tilt. On 60 random magnets with small cells, in the DFT code but with smearing, older PAW data and coarser k-meshes, the spin–orbit part in its multicollinear form, which we trust less, differed from the projected form's by a median of 21%, and had the other sign for 6. In the projected form, second variation came within 10% of self-consistent runs for 56 of the 58 of those that had both."}, "notes": ["The anisotropy is for 0 K, and includes the dipolar energy. We haven't tested the orbital moments against measurements.", "An element's sites are numbered as they come in the structure.", "The remaining notes are on the crystal's structure and ground state.", "r²SCAN puts the magnetic metals Cr, Fe and Co too low in energy beside many of their compounds, so one that has been made can seem unstable, most of all where that element is among its competing phases.", "r²SCAN can give a metal moments that are too large, or that the real one lacks, and can choose the wrong order."], "caution": "Some of these results are doubtful; see the notes after them.", "values": {"anisotropy_constant_MJ_per_m3": 0.0011, "anisotropy_energy_meV_per_magnetic_atom": 0.0004, "hard_axis": "a", "direction_is_clear_of_the_k_point_error": false, "orbital_moments_μB": {"spins along b": {"Ti1": 0.001, "Ti2": -0.007, "Fe": 0.025}, "spins along c": {"Ti1": -0.006, "Ti2": -0.009, "Fe": 0.026}}}, "structure": {"cell": {"a": 3.013, "b": 10.16, "c": 8.173}, "sites": [["Ti", "4c", 0, 0.0645, 0.25], ["Ti", "8f", 0, 0.366, 0.0583], ["Fe", "4c", 0, 0.7602, 0.25]], "relaxed_in": "r²SCAN", "starting_structure": "a calculated one from the Alexandria database"}, "ground_state": {"method": "r²SCAN", "program": "dft", "energy_above_hull_meV_per_atom": 98, "magnetic_order": "antiferromagnetic"}, "notes_on_the_results": {"notes": ["In the calculated order, spins are parallel out to 3.01 Å, and opposed in all of the Fe–Fe pairs at 4.36 Å and in all at 5.30 Å. The real crystal's pattern can be another.", "Spin–orbit coupling is added to the collinear state by second variation. In r²SCAN the spin moments within atomic spheres are Ti1 ±0.12, Ti2 ±0.38, Fe ±1.40 μB. The magnetic atoms are taken to be those of Fe.", "The easiest direction comes out as b. Spins along c cost 0.0004 meV per magnetic atom more, and along a, the hardest, 0.0258. The barrier between the first two is K = 0.0011 MJ/m³, to within about 0.0042 from the k-points and how they are summed. K is too near its error, so which direction is easier isn't settled.", "In meV per magnetic atom, the energy along c less that along b is made of −0.0011 from spin–orbit coupling in second variation with smearing, +0.0013 from removing the smearing and +0.0002 from the dipolar fields between the atoms (without a sample's shape). Half the change in each element's spin–orbit energy is Ti −0.0056, Fe +0.0045. That splits what two elements cause together equally between them, and would add up to the first part if second order were exact. The shares leave out what removing the smearing adds, so they are at best a rough guide to which element causes the anisotropy.", "Orbital moments are means over a site's atoms, projected on orthogonalised (Löwdin) atomic orbitals, in second variation, and positive where parallel to the atom's spin.", "The elements' parts nearly cancel, so second variation may be far off a self-consistent result.", "The dipolar part is summed over the spin density of the run without spin–orbit coupling. It leaves out each atom's field on itself, taking an atom to be all the points that lie nearest to it. With touching spheres as the atoms, it would be +0.0015 meV per magnetic atom, in place of +0.0002.", "In its projected form, r²SCAN sees the spin density only along the direction that is being tested, so a tilt of the spins away from that direction has no exchange field.", "The finest k-mesh has 1,296 points. The directions' energies are summed on it by tetrahedra, which have no smearing but converge more slowly with the k-mesh. The density, the spin and orbital moments and the elements' shares have a Gaussian smearing of 0.1 eV. The PAW data and the cutoff, of 561 eV, are the defaults of the DFT code.", "The remaining notes are on the crystal's structure and ground state.", "Another structure of this formula, one from Alexandria in space group Immm, lies 62 meV per atom below the crystal."]}, "run_times": {"this_property": ["r²SCAN single point (16 atoms, 162 k-points, spin-polarised): 20 s on 8 vCPUs (Intel Xeon).", "NumPy and SciPy, dipolar sum over the spin density: 4 s on 8 vCPUs (Intel Xeon).", "r²SCAN single point with force-theorem magnetic anisotropy, continued from the converged state (16 atoms, 162 k-points, 1,296-point k-mesh for the non-self-consistent bands, spin-polarised): 4.1 min on 8 vCPUs (Intel Xeon).", "Together these used 36 vCPU-minutes."]}}